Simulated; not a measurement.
{"formula": "CsBaNiCl6", "space_group": "I-4m2", "property": "magnetic ground state among collinear orders", "method": {"name": "r²SCAN+U+rVV10 (U = 2.4 eV on Ni)", "program": "dft", "known_error": "On oxides and halides with a U in our tests, it told rightly whether a magnet has a net moment or is an antiferromagnet in 158 of 184, missed measured ordered moments by 0.3 μB on average, and gave an order to 10 of 11 that really have none. Its competing phases and elements may have used any of our builds. Put on one zero, their energies agreed within 0.13 meV per atom in nine of ten, but about one magnetic run in fifty ended in another state."}, "notes": ["The moments are spins alone, and a site's is that within a sphere whose radius is about 0.4 of its atom's shortest bond.", "A label such as Cl2 counts that element's sites, in the structure's order.", "The polarisation is averaged over about 0.1 eV."], "caution": "Some of these results are doubtful; see the notes after them.", "structure": {"cell": {"a": 6.768, "c": 9.914}, "sites": [["Cs", "2a", 0, 0, 0], ["Ba", "2b", 0, 0, 0.5], ["Ni", "2c", 0, 0.5, 0.25], ["Cl", "4f", 0, 0.5, 0.005], ["Cl", "8h", 0.2377, 0.7377, 0.25]], "relaxed_in": "r²SCAN+U+rVV10 (U = 2.4 eV on Ni)", "starting_structure": "a calculated one from the Alexandria database"}, "values": {"magnetic_order": "ferromagnetic", "kind_of_order_is_decided_in_this_method": true, "net_moment_μB_per_formula_unit": 1.0, "magnetisation_T": 0.051, "site_moments_μB": {"Ni": 1.23, "Cl2": -0.06}, "spin_polarisation_at_fermi_level_percent": 100, "whole_band_gap_of_the_insulating_spin_eV": 2.46, "list_of_orders": [{"order": "parallel spins", "energy_meV_per_magnetic_atom": 0}, {"order": "spins opposed in 1/4 of the Ni–Ni pairs at 6.77 Å and 1/4 at 6.89 Å", "energy_meV_per_magnetic_atom": 12.2}, {"order": "spins opposed in half of the Ni–Ni pairs at 6.77 Å and half at 6.89 Å", "energy_meV_per_magnetic_atom": 25}, {"order": "spins opposed in all of the Ni–Ni pairs at 6.77 Å and half at 6.89 Å", "energy_meV_per_magnetic_atom": 31}]}, "ground_state": {"method": "r²SCAN+U+rVV10", "program": "dft", "energy_above_hull_meV_per_atom": 66}, "notes_on_the_results": {"notes": ["By their coarse meshes of k-points, the list's energies can be several meV off.", "The crystal's relaxation began in space group Cm with 9 atoms in the primitive cell, and ended within 0.03 Å of the higher symmetry of space group I-4m2.", "This is the lowest state found from ten collinear starts. The list's distances and energies, per Ni, are from rougher runs with fewer k-points, on the structure relaxed from parallel spins. With the two compared states relaxed and with the full k-points, the best other state of short period (spins opposed in half of the pairs at 6.77 Å and half at 6.89 Å) lies 18.7 meV per Ni higher. An order that turns over less often, as with two layers up and two down, or unevenly, as with one spin in four, lies closer to parallel spins, at +10.1 meV per Ni with the full k-points, but isn't counted as the best other state. The list leaves out further states, from +46 up.", "The electrons with a U may settle in several states, and this is the lowest that a search found in this cell.", "It is a half-metal, with its gap in the minority spin.", "The crystal comes out as a metal with its U, which suits insulators: a U favours moments, and an order of charges or orbitals that would open a gap can be missed."]}}